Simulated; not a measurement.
{"formula": "Cu3TaTe4", "space_group": "P-43m", "property": "point defect", "of": {"defect": "interstitial Ta"}, "method": {"name": "r²SCAN+rVV10 supercell at one k-point, searched from several starting structures in PBEsol, corrected for its size, and set against HSE06's band edges", "program": "VASP 6.6.1, with our DFT code for the band edges and the permittivity, and pydefect 0.10.1 for the correction", "known_error": "This sort of defect wasn't checked systematically, but donors' levels deeper than 0.1 eV were 0.4 eV from measured ones on average, and anion vacancies' 0.6 eV; formation energies were 0.5 eV off for Schottky and Frenkel pairs, nearly all in halides, and a like calculation of neutral oxygen vacancies was 0.8 eV off."}, "notes": ["Charges from +3 to −1 were calculated, in a supercell of 48 atoms whose images lie 10.2 Å apart. There, at one mean-value k-point, away from Γ, VASP relaxed 14 defect structures with PBEsol, and then, with r²SCAN+rVV10, the best at each charge that the defect held. A relaxation stops, often at its first step in the second functional, once it is predicted to gain under 4 meV more in the first or 8 meV in the second, and that gain is counted. One that runs out of steps may have up to 50 meV left. The size correction (after Kumagai and Oba) uses a static permittivity of 9.2.", "The remaining notes are on the crystal's structure and ground state.", "r²SCAN+rVV10 puts Cu's and Ag's filled d levels too high, so such a compound's gap is typically 0.6 to 1.1 eV too narrow, and can close."], "caution": "Some of these results are doubtful; see the notes after them.", "structure": {"cell": {"a": 5.903}, "sites": [["Cu", "3c", 0, 0.5, 0.5], ["Ta", "1b", 0.5, 0.5, 0.5], ["Te", "4e", 0.2409, 0.2409, 0.2409]], "relaxed_in": "r²SCAN+rVV10", "starting_structure": "a calculated one from the Materials Project"}, "values": {"host_band_gap_eV": 1.72, "stable_charges": [3, 2, 1, 0, -1], "transition_levels": [{"charges": "+3/+2", "above_valence_band_eV": 0.06, "below_conduction_band_eV": 1.66}, {"charges": "+2/+1", "above_valence_band_eV": 0.49, "below_conduction_band_eV": 1.23}, {"charges": "+1/0", "above_valence_band_eV": 1.13, "below_conduction_band_eV": 0.58}, {"charges": "0/-1", "above_valence_band_eV": 1.48, "below_conduction_band_eV": 0.24}], "formation_energy_with_fermi_level_at_valence_band_top_eV": {"+3": 1.22, "+2": 1.27, "+1": 1.76, "0": 2.9, "-1": 4.37}, "formation_energy_with_fermi_level_in_mid_gap_eV": 2.62, "growth_for_these_energies": {"favours_the_defect": "most", "chemical_potentials_from_elements_at_0_K_eV": {"Ta": -0.25}, "in_equilibrium_with": ["elemental Cu", "solid Ta₂Te₃ from the Materials Project"]}, "opposite_growth": {"chemical_potentials_from_elements_at_0_K_eV": {"Ta": -1.94}, "in_equilibrium_with": ["elemental Te", "solid CuTe from the Materials Project"], "adds_to_formation_energy_eV": 1.69}, "unpaired_electrons": {"+3": 0, "+2": 1, "+1": 2, "0": 1, "-1": 0}, "capture_of_a_carrier": {"charge_before": 0, "captures": "hole", "zero_phonon_line_eV": 1.13, "relaxation_energy_eV": 0.04, "mean_phonon_energy_meV": null, "huang_rhys_factor": null, "classical_barrier_to_nonradiative_capture_eV": null, "emission_peak_if_radiative_eV": 1.09, "emission_width_at_300_K_eV": 0.11}}, "ground_state": {"method": "r²SCAN+rVV10", "program": "our DFT code", "energy_above_hull_meV_per_atom": 0, "magnetic_order": "none"}, "notes_on_the_results": {"notes": ["Aligned by the mean electrostatic potential, HSE06's valence-band top lies 0.35 eV below r²SCAN+rVV10's, and its conduction-band bottom 0.12 eV above r²SCAN+rVV10's, whose gap is 1.25 eV with the supercell's settings. These values leave out spin–orbit coupling, which narrows the ground state's gap by 0.09 eV. Unless it is said below, a deep level stays put while those edges move, so its depth changes by that edge's shift.", "At a charge of +3, it has 3 Cu at 2.64 Å, 1 Ta at 2.72 Å and 6 Te at 2.94 to 2.97 Å. At a charge of +2, with one unpaired electron and 53% of the atoms' spin on one Ta, it has 3 Cu at 2.66 Å, 1 Ta at 2.71 Å and 6 Te at 2.94 to 2.99 Å. At a charge of +1, with two unpaired electrons and 51% of the atoms' spin on one Ta, it has 3 Cu at 2.68 Å, 1 Ta at 2.70 Å and 6 Te at 2.92 to 3.01 Å. At a charge of 0, with one unpaired electron and 52% of the atoms' spin on one Ta, it has 1 Ta at 2.65 Å, 3 Cu at 2.68 Å and 6 Te at 2.88 to 3.04 Å. At a charge of −1, it has 1 Ta at 2.62 Å, 3 Cu at 2.70 Å and 6 Te at 2.88 to 3.03 Å.", "From its element at 0 K, whatever else that would form, it costs 0.25 eV less.", "At a charge of 0 the defect can capture a hole from the valence-band top, which frees 1.13 eV. The atoms then move, by 1.4 amu^½ Å in mass-weighted distance, and give 0.04 eV to phonons, so the emission peaks at 1.09 eV. They relax too little within the cell for the phonons' energy to be told from noise, but by a classical estimate the band is 0.11 eV wide at half its height at 300 K. As it came, that energy is 17 meV, for a Huang–Rhys factor of 2.5, which is only for information. The two states' parabolas cross 6.9 eV up, which is the classical barrier to capture without light. Any error in HSE06's gap passes into these energies. With so little relaxation the barrier can't be told from noise either. In our tests in GaN, this method's emission peaks were 0.15 to 0.9 eV too low.", "Where Ta has a partly filled d or f shell, its levels are less sure, since r²SCAN misplaces such a shell. That near the valence-band top, and at so high a charge, (+3/+2) may not lie in the gap at all, given the error of the correction for the cell's size.", "The size correction reaches 1.9 eV, so the energy at a charge of +3 is less sure. The level (+3/+2) lies inside r²SCAN's own valence band, and would leave the gap if it moved with that edge to HSE06's. Each charge's spin was chosen at a k-point that splits degenerate levels, and in PBEsol unless another came close there, so a higher one may be the true one. Only its likeliest places were calculated, so a lower one may have been missed. Only the nearest neighbours are listed, so longer bonds may be left out."]}, "run_times": {"this_property": ["Our DFT code, r²SCAN single point, 2 runs (8 atoms): 6 s (54 k-points) and 14 s (256 k-points) on 4 vCPUs.", "Our DFT code, r²SCAN single point with band energies, 3 runs (8 atoms): from 7 s (5×5×5 k-mesh, bands at 4 k-points) to 19 s (54 k-points, bands at 29 k-points) on 4 vCPUs, summing to 38 s.", "Our DFT code, HSE06 single point with band energies (8 atoms, 5×5×5 k-mesh, bands at 6 k-points): 1.9 min on 16 vCPUs (Intel Xeon).", "Our DFT code, r²SCAN DFPT Γ-point phonons, permittivity and Born charges with their ground state (8 atoms, 5×5×5 k-mesh, further k-points of its own for the field's response): 22 s on 16 vCPUs (AMD EPYC).", "pydefect, finite-size charge corrections, 20 runs: 2 to 3 s each on 4 vCPUs, summing to 42 s.", "Its runs, timed or not, include those on the perfect crystal, and any on an element, but not those behind its hull of competing phases."]}}